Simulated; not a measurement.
{"material": "amorphous Sb₂₉Ge₂₈Si₆S₃₇", "family": "selector and phase-change alloys", "design": {"base": "S", "second": "Ge", "second_percent": 28, "third": "Si", "third_percent": 6, "fourth": "Sb", "fourth_percent": 29}, "nominal_atomic_percent": {"Ge": 28.0, "S": 37.0, "Sb": 29.0, "Si": 6.0}, "method": "One cell of this glass, which learned potentials quenched from the melt and DFT then relaxed. One cell's values scatter about the glass's. The melts were cooled under a load, which was chosen to bring six trial glasses near their measured densities. So fast a quench leaves more disorder than a real glass has, and the composition may really crystallise or unmix. VASP then calculated the cells in r²SCAN+rVV10 at one k-point, without spin. A cell counts as relaxed if no force is over 0.15 eV/Å. A learned potential proposes how the ions follow a strain or a field, and directions in which it slides are pinned. That can leave one cell's modulus a fifth too high. The moduli are Voigt's averages, an upper bound. Neighbours are counted within 0.4 Å of the sum of their covalent radii but not across four-membered rings, and their means are over the atoms. The mean bond length averages each kind of bond's median. The formation energy is from the elements' crystals and molecules, whose runs had their own cutoff and k-meshes, with no correction. The electrons' responses are plain r²SCAN's. The spectrum is of independent electrons on a finer mesh, with the empty bands raised by HSE06's shift. Tauc's line is fitted where α is 100,000 to 400,000 per cm. The index is at 1550 nm, from that spectrum alone. The index leaves out the defects' absorption, below the Tauc gap or under 0.25 eV in r²SCAN. A nearly gapless cell's index can be a fifth from the others'.", "check_against_measurements": {"summary": "Against measurements on chalcogenide films and glasses, this method's mean error, and its root-mean-square error in a change, were: density 3% low and 4% (32 cases, and 1 with no value); Young's modulus 14% low and 20% (32 cases); index 7% high and 11% (18 cases); dielectric constant κ 4% high and 24% (8 cases, and 2 with no value); Tauc gap 22% low and 29% (27 cases). Over amorphous materials of all sorts, they were 1% high and 2% for 50 bond lengths, and 1% high and 13% for 53 coordination numbers. Between like materials the Tauc gap did no better than predicting no change. There were too few cases to judge dielectric constant κ. No formation energy or thermal conductivity was compared.", "properties": {"density": {"bar": "met", "least_change_taken_as_resolved": "10%"}, "Young's modulus": {"bar": "missed, with an error in a change of 20%, against a bar of 13% and 44% for predicting no change", "least_change_taken_as_resolved": "22%"}, "refractive index": {"bar": "missed, with an error in a change of 11%, against a bar of 3.5% and 22% for predicting no change", "least_change_taken_as_resolved": "13%"}, "mean bond length": {"bar": "missed, with an error in a change of 2.7% among films, against a bar of 2% and 22% for predicting no change", "least_change_taken_as_resolved": "4%"}, "mean coordination number": {"bar": "missed, with an error in a change of 13% (15% among films), against a bar of 10% and 69% for predicting no change", "least_change_taken_as_resolved": "17%"}}, "failed": {"Tauc gap, between like materials": "an error in a change of 29%, against a bar of 9% and 24% for predicting no change"}}, "atoms_in_the_cell": {"Ge": 29, "S": 38, "Sb": 30, "Si": 6}, "density_g_per_cm3": 4.294, "youngs_modulus_gpa": 32.027, "mean_coordination": 2.971, "mean_bond_length_angstrom": 2.501, "formation_energy_ev_per_atom": -0.13, "refractive_index": 4.031, "tauc_gap_ev": 0.666, "bulk_modulus_gpa": 21.044, "shear_modulus_gpa": 12.848, "hse06_gap_between_levels_at_gamma_ev": 0.824, "failures": ["It gave no response to a field. Its ε∞ was very uneven or far too large, as a level in the gap can make it, and is left out."], "structure_from_the_learned_potential": {"cubic_cell_side_angstrom": 13.981, "positions_angstrom": {"Ge": [[0.321, 10.713, 10.262], [13.973, 6.532, 10.155], [8.511, 1.136, 4.576], [3.252, 3.057, 0.063], [1.127, 0.954, 12.138], [4.563, 7.347, 7.951], [5.877, 6.052, 1.032], [7.21, 9.296, 6.472], [12.286, 2.026, 10.814], [3.444, 9.508, 3.132], [1.832, 11.155, 5.39], [6.208, 7.45, 11.381], [12.918, 8.826, 13.096], [6.34, 13.926, 4.874], [1.888, 0.842, 5.833], [10.655, 3.364, 1.85], [7.849, 12.003, 1.854], [5.394, 3.829, 9.612], [7.42, 4.656, 2.333], [9.974, 12.647, 7.952], [8.27, 8.533, 10.253], [8.87, 2.941, 12.825], [5.118, 4.447, 13.352], [6.531, 5.33, 6.202], [9.801, 3.217, 4.178], [4.33, 0.461, 6.2], [5.778, 12.416, 3.042], [9.962, 13.189, 10.446], [9.111, 0.77, 6.939]], "S": [[6.425, 2.603, 13.239], [11.637, 6.763, 10.057], [4.751, 5.484, 11.387], [6.401, 5.718, 8.454], [3.742, 12.128, 6.534], [1.851, 10.579, 8.567], [11.653, 3.183, 12.61], [8.859, 8.396, 8.053], [5.604, 9.6, 8.144], [1.332, 0.218, 8.013], [8.082, 2.649, 7.833], [10.283, 5.452, 7.092], [5.068, 3.684, 5.577], [4.026, 13.004, 9.86], [11.655, 2.758, 5.412], [11.195, 7.253, 2.584], [3.276, 1.589, 12.352], [8.572, 1.02, 10.919], [0.61, 8.666, 11.361], [0.653, 6.955, 2.338], [1.671, 3.022, 5.479], [2.53, 6.005, 6.019], [2.356, 9.032, 5.178], [12.719, 6.524, 13.371], [5.282, 10.491, 4.124], [5.612, 7.385, 5.75], [0.457, 2.425, 10.568], [3.193, 3.758, 8.649], [13.621, 4.353, 7.859], [12.703, 4.255, 2.094], [9.18, 4.793, 0.793], [1.384, 4.236, 0.069], [13.142, 6.058, 5.167], [11.149, 2.666, 9.03], [12.142, 13.799, 10.908], [3.981, 6.415, 2.226], [8.555, 4.325, 10.919], [0.406, 7.706, 8.052]], "Sb": [[13.385, 12.048, 6.31], [8.746, 5.602, 4.638], [9.547, 11.245, 4.923], [7.006, 12.259, 13.33], [4.4, 9.491, 11.361], [1.677, 12.288, 11.959], [0.012, 0.803, 0.628], [8.33, 9.579, 2.822], [2.187, 6.544, 0.468], [9.838, 13.437, 2.982], [9.788, 11.757, 12.736], [6.692, 10.725, 10.158], [7.174, 12.687, 7.237], [3.933, 13.353, 1.336], [12.07, 9.889, 4.982], [13.33, 12.169, 13.559], [10.676, 9.321, 11.407], [12.279, 11.126, 2.458], [3.935, 2.033, 2.454], [11.534, 7.83, 7.851], [5.329, 10.01, 0.063], [0.658, 10.199, 1.216], [1.823, 12.248, 2.937], [10.617, 9.204, 1.167], [13.871, 0.045, 4.163], [7.293, 7.945, 13.856], [5.509, 0.651, 8.648], [6.734, 2.073, 1.725], [11.128, 1.282, 0.177], [11.877, 10.578, 9.134]], "Si": [[2.634, 12.545, 8.349], [9.121, 2.703, 9.695], [0.523, 5.996, 6.795], [3.19, 4.043, 6.57], [12.06, 4.628, 6.372], [12.759, 6.297, 1.517]]}}, "structure_relaxed_by_dft": {"cubic_cell_side_angstrom": 14.033, "positions_angstrom": {"Ge": [[0.335, 10.816, 10.286], [14.031, 6.61, 10.161], [8.607, 1.12, 4.582], [3.26, 3.062, 0.12], [1.07, 1.039, 12.188], [4.562, 7.549, 7.77], [5.906, 6.051, 0.957], [7.55, 9.087, 6.49], [12.322, 2.129, 10.834], [3.559, 9.583, 3.407], [1.63, 10.999, 5.723], [5.88, 7.431, 11.288], [12.932, 8.937, 13.1], [6.391, 0.025, 4.93], [1.86, 0.837, 5.944], [10.704, 3.458, 1.877], [7.847, 12.051, 1.787], [5.38, 3.875, 9.619], [7.421, 4.633, 2.286], [10.211, 12.57, 7.96], [8.367, 7.915, 10.583], [8.913, 2.879, 12.844], [5.136, 4.389, 13.376], [6.523, 5.328, 6.196], [9.84, 3.225, 4.187], [4.307, 0.439, 6.226], [5.836, 12.508, 3.098], [10.115, 13.271, 10.445], [9.181, 0.746, 6.997]], "S": [[6.418, 2.511, 13.265], [11.683, 6.79, 10.1], [4.473, 5.345, 11.444], [6.342, 5.813, 8.419], [3.75, 12.181, 6.555], [1.89, 10.668, 8.601], [11.648, 3.203, 12.673], [8.972, 8.336, 8.272], [5.883, 9.661, 8.026], [1.386, 0.246, 8.154], [8.122, 2.703, 7.821], [10.357, 5.469, 7.054], [5.077, 3.696, 5.533], [4.119, 13.05, 9.917], [11.794, 2.864, 5.316], [11.287, 7.35, 2.607], [3.249, 1.563, 12.467], [8.668, 1.025, 10.877], [0.627, 8.784, 11.384], [0.688, 7.037, 2.288], [1.673, 3.006, 5.478], [2.589, 5.999, 6.022], [2.669, 9.023, 5.469], [12.71, 6.621, 13.408], [5.497, 10.603, 4.241], [5.696, 7.387, 5.63], [0.448, 2.591, 10.665], [3.2, 3.661, 8.606], [13.706, 4.414, 7.816], [12.76, 4.361, 2.078], [9.201, 4.812, 0.774], [1.365, 4.218, 0.086], [13.236, 6.212, 5.189], [11.185, 2.824, 9.064], [12.27, 13.952, 10.898], [3.987, 6.188, 2.153], [8.517, 4.299, 10.983], [0.494, 7.761, 8.092]], "Sb": [[13.018, 12.471, 6.462], [8.714, 5.579, 4.583], [9.371, 11.207, 4.885], [7.005, 12.35, 13.314], [4.293, 9.674, 11.282], [1.618, 12.401, 12.026], [0.021, 0.845, 0.688], [8.278, 9.562, 2.724], [2.215, 6.513, 0.428], [9.86, 13.441, 2.946], [9.844, 11.948, 12.8], [6.909, 10.326, 10.254], [7.241, 12.792, 7.238], [3.87, 13.293, 1.437], [11.987, 10.081, 5.198], [13.319, 12.298, 13.662], [10.689, 9.476, 11.51], [12.341, 11.148, 2.572], [3.932, 1.951, 2.492], [11.467, 7.78, 7.873], [5.174, 10.14, 13.961], [0.621, 10.263, 1.154], [1.932, 11.989, 3.11], [10.662, 9.269, 1.186], [14.016, 13.99, 4.217], [7.141, 8.051, 13.721], [5.537, 0.66, 8.666], [6.719, 2.028, 1.71], [11.192, 1.316, 0.262], [11.944, 10.574, 9.183]], "Si": [[2.723, 12.634, 8.387], [9.144, 2.75, 9.684], [0.577, 6.083, 6.813], [3.197, 4.026, 6.552], [12.172, 4.713, 6.313], [12.825, 6.4, 1.491]]}}, "run_times": ["melt and quench on a learned NEP in LAMMPS, and an anneal on PET-MAD-S 1.6, 6 runs (97 to 103 atoms): 928 to 1,022 s each on 4 vCPUs (AMD EPYC).", "r²SCAN+rVV10 relaxation in VASP, 6 runs (97 to 103 atoms): 400 to 1,308 s each on 16 vCPUs (AMD EPYC, Intel Xeon).", "r²SCAN response to a field in VASP, 3 runs (97 to 103 atoms): 2,911 to 3,896 s each on 16 vCPUs (AMD EPYC).", "r²SCAN+rVV10 force constants in VASP, 3 runs (97 to 103 atoms): 381 to 916 s each on 16 vCPUs (AMD EPYC, Intel Xeon).", "r²SCAN+rVV10 elastic constants in VASP, 6 runs (97 to 103 atoms): 699 to 1,230 s each on 16 vCPUs (AMD EPYC, Intel Xeon).", "HSE06 levels in VASP, 4 runs (97 to 103 atoms): 148 to 244 s each on 16 vCPUs (AMD EPYC, Intel Xeon).", "r²SCAN optical spectrum in VASP, 4 runs (97 to 103 atoms): 322 to 1,210 s each on 16 vCPUs (AMD EPYC, Intel Xeon).", "r²SCAN response to a field in VASP, with no result: 151 s on 16 vCPUs (AMD EPYC)."]}